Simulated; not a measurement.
{"formula": "LaHSe", "space_group": "P6_3/mmc", "property": "effective masses", "method": {"name": "r²SCAN without spin–orbit coupling or phonons, as the bare bands' conductivity masses, averaged over each edge's carriers at 300 K", "program": "The DFT code and BoltzTraP2 26.3.1", "known_error": "In our tests against HSE06 with spin–orbit coupling, r²SCAN's mean masses were 8% off for the electrons of 12 semiconductors and 13% off for the holes of nine, which were mostly too light."}, "notes": ["A carrier's mass is the harmonic mean over directions.", "The distance to the next band is the least at one k-point, among the states within 0.1 eV of the edge.", "Coordinates of k are in the reciprocal axes of the conventional cell.", "The remaining notes are on the crystal's structure and ground state.", "The gap in r²SCAN is typically 20 to 30% too narrow, by our tests."], "caution": "The crystal's structure or ground state is in some doubt; see the notes after the results.", "values": {"electron_mass_mₑ": 0.44, "electron_masses_by_direction_mₑ": {"in the ab plane": 0.41, "along c": 0.51}, "electron_density_of_states_mass_mₑ": 0.43, "effective_density_of_conduction_states_at_300_K_per_cm3": 7e+18, "conduction_bottom_at": "Γ", "distance_to_the_next_conduction_band_eV": 0.51, "hole_mass_mₑ": 0.77, "hole_masses_by_direction_mₑ": {"in the ab plane": 0.55, "along c": 3.7}, "hole_density_of_states_mass_mₑ": 1.8, "effective_density_of_valence_states_at_300_K_per_cm3": 6e+19, "valence_top_at": "near k = (0, 0, 0.25)", "distance_to_the_next_valence_band_eV": 0.0}, "structure": {"cell": {"a": 4.124, "c": 8.073}, "sites": [["La", "2c", "1/3", "2/3", 0.25], ["H", "2d", "1/3", "2/3", 0.75], ["Se", "2a", 0, 0, 0]], "relaxed_in": "r²SCAN", "starting_structure": "a calculated one, made by putting other elements into a structure from the Materials Project or the Crystallography Open Database and relaxing it with the learned potential PET-OMat"}, "ground_state": {"method": "r²SCAN", "program": "dft", "energy_above_hull_meV_per_atom": 0, "magnetic_order": "none"}, "notes_on_the_results": {"notes": ["The valence band comes within 0.02 eV of its top at Γ too.", "The remaining notes are on the crystal's structure and ground state.", "Learned potentials relaxed some other structures of this formula and put them higher, and DFT didn't calculate them, so one may still be lower."]}, "run_times": {"this_property": ["r²SCAN single point with band energies, 7 runs (6 atoms, 108 k-points): from 3 s (bands at 1 k-point) to 15 s (bands at 320 k-points) on 4 vCPUs (Intel Xeon), summing to 55 s.", "BoltzTraP2, band interpolation and Boltzmann transport (6 atoms, 3 bands, 308 irreducible k-points): 18 s on 4 vCPUs (AMD EPYC).", "Together these used 4.9 vCPU-minutes."]}}